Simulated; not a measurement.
{"material": "amorphous SiO₂/largely crystalline HfO₂ with an oxide layer of 50% Nd and 50% P", "family": "dipole layers between amorphous silica and largely crystalline hafnia", "design": {"dopant": "Nd", "codopant": "P", "share": 50}, "added_cations_1e14_per_cm2": {"Nd": 3.63, "P": 3.63}, "method": "Learned potentials made this structure. NEP89 quenched the two films, and PET-MAD relaxed them, and then, with every mass set to 25 u, melted the middle of the stack at 5000 K, held it at 3200 K for 4.5 ps, cooled it to 1400 K in 9 ps and then to 100 K, and relaxed it. r²SCAN in our DFT code at 500 eV (PAW, Γ point, dipole correction) then relaxed it for up to 12 steps, towards 0.12 eV/Å. Atoms tagged 0 stayed where the potentials put them, and those tagged 2 moved as one body. The undoped stacks' and crystalline oxides' values were calculated beforehand in our DFT code, with the same PAW files. A threshold shift is the vacuum step of a blank, which is the same stack with a layer of HfO₂, less this stack's. The learned potential is poor for open 4f shells, so it melted La in place of Nd, and only the DFT relaxation tells the two apart. There Nd is trivalent, with its 4f electrons held in the core, so their levels are left out of the gap. In trials with P alone, no chain of bonds joined the silica to the hafnia in 3 of 16 cells. The shift of such a cell is that of two separate faces with the oxide between them, and not of a bonded gate stack.", "check_against_measurements": "This method missed its check: for six elements, differences between mean shifts were 0.32 V off, where 0.25 was allowed and predicting no change gives 0.44. That supports a large change's direction, and not its size. The other quantities are unchecked. No measured shift was compared for Nd. No measured shift was compared for P.", "limits": "There is no silicon channel, gate metal or fixed charge, and the layer was put at the interface by hand. The potentials have no explicit long-range electrostatics. PET-MAD's energies favour large dipoles more than r²SCAN's do, so it probably exaggerates differences between layers. The slab's free faces can set its gap. The melt's height is fixed by an assumed volume for each oxide, which the added thickness mostly repeats.", "note": "This is one small glass. Its step scatters from glass to glass by 0.6 to 1.2 V, depending on the layer, so only the mean of many is a prediction. A state's shares are as our DFT code divides it among the atoms, and another division would give other shares.", "caution": "Some of these results are doubtful; see the notes after them.", "zero_of_the_shifts": "The blank only adds HfO₂ to HfO₂, which should shift nothing, yet its vacuum step lies 0.26 ± 0.05 V from that of the stack with no layer, for an unknown cause. So the zero of these shifts is unsure by about that much, and those from the blank were mostly more negative than the measured ones.", "threshold_shift_of_all_cells_V": {"mean": -0.519, "standard_error": 0.081, "cells": 128, "mean_from_the_stack_with_no_layer": -0.254}, "r2SCAN": {"vacuum_step_hafnia_less_silica_eV": -0.311, "slab_gap_eV": 4.178, "highest_filled_state_shares": {"Si": 0.0, "O": 0.94, "Hf": 0.04, "Nd": 0.02, "P": 0.0}, "lowest_empty_state_shares": {"Si": 0.24, "O": 0.69, "Hf": 0.03, "Nd": 0.03, "P": 0.0}, "threshold_shift_V": -1.081, "largest_force_left_eV_per_angstrom": 0.118, "dopants": {"Nd": {"effective_coordination_number": 5.39, "oxygen_bond_angstrom": 2.396, "share_of_its_oxygens_on_Si": 0.05, "share_of_its_oxygens_on_Hf": 0.65}, "P": {"effective_coordination_number": 3.93, "oxygen_bond_angstrom": 1.54, "share_of_its_oxygens_on_Si": 0.06, "share_of_its_oxygens_on_Hf": 0.56}}, "Si_O_Si_bridges": 47, "oxygens_on_one_Si": 2, "O_O_bonds": 0}, "structure_from_the_learned_potentials": {"cell_angstrom": [10.5, 10.5, 30.0], "elements": "Si O O O O O O O O O Si Si O Si O O O O O Si O O Si Si Si O O Si O O O O O Si Si Si Si O O O Si O Si O O Si O Si O O O O O O O Si Si O O Si O Si Si O O Si O O O O O Si Hf Hf O Hf Hf O O O Hf O Hf O O O O O O O O O O O Hf Hf O O O O O O O O O O O Hf O O O Hf O Hf Hf O Hf O O Hf O Hf Hf O O Hf O O Hf O O Hf Hf O Hf O O O Hf O Hf O O Hf Nd O O O O O P O O P Nd O O O O O P O Nd Nd O O P O", "tags": "010010000000111110100001100110100011110101010110101010110010011000011110111212122212222222211122112221121221121212111212122211122111212111121221111111111111111111111111", "positions_angstrom": [[1.001, 0.464, 6.299], [0.858, 9.334, 10.021], [0.733, 9.462, 5.672], [10.414, 1.648, 5.957], [2.775, 9.04, 11.934], [9.079, 9.995, 8.636], [3.467, 5.588, 7.511], [7.79, 6.24, 5.311], [2.524, 7.428, 5.686], [0.857, 7.606, 7.623], [3.625, 1.691, 6.762], [9.263, 5.832, 5.893], [9.527, 2.168, 12.243], [4.288, 9.588, 11.782], [6.702, 1.676, 12.444], [7.614, 4.028, 12.232], [4.196, 3.05, 12.14], [1.061, 4.887, 7.86], [0.662, 0.083, 12.315], [0.24, 6.236, 8.253], [2.949, 3.075, 7.249], [9.174, 3.035, 7.99], [0.988, 7.881, 6.021], [8.119, 5.288, 11.351], [3.294, 2.828, 10.788], [4.939, 6.402, 5.362], [7.831, 2.153, 5.932], [0.379, 1.512, 11.55], [0.416, 6.372, 9.868], [4.55, 7.909, 7.443], [4.455, 1.918, 10.054], [6.599, 3.22, 7.99], [0.977, 0.293, 7.904], [2.572, 4.368, 8.123], [7.955, 2.493, 11.81], [0.052, 10.429, 9.137], [0.45, 6.349, 11.492], [7.434, 8.988, 10.488], [10.41, 6.859, 5.301], [5.394, 8.446, 12.136], [3.802, 6.824, 6.478], [7.826, 2.325, 10.198], [9.294, 2.764, 6.367], [8.063, 4.823, 9.772], [5.089, 1.95, 6.095], [6.423, 7.818, 11.038], [2.9, 4.003, 9.706], [7.906, 3.385, 8.967], [1.839, 2.263, 11.376], [3.947, 0.714, 7.996], [4.486, 0.387, 12.767], [9.305, 6.053, 7.517], [10.388, 1.244, 10.043], [6.349, 5.993, 7.472], [1.714, 5.564, 12.208], [5.13, 1.932, 12.906], [7.565, 9.588, 8.966], [6.233, 4.165, 5.536], [0.432, 7.874, 12.087], [6.339, 5.727, 5.866], [6.504, 0.295, 8.741], [4.944, 0.604, 9.23], [1.202, 9.218, 11.596], [2.498, 0.951, 5.851], [7.126, 8.416, 7.947], [6.422, 2.822, 6.403], [9.533, 4.225, 5.641], [9.612, 5.572, 11.901], [5.633, 7.202, 9.76], [7.138, 6.204, 15.543], [4.542, 9.89, 10.216], [5.906, 7.376, 8.178], [1.556, 1.2, 20.452], [8.841, 0.648, 20.547], [10.189, 4.81, 21.021], [8.793, 7.014, 24.271], [5.29, 5.988, 20.703], [1.79, 8.268, 22.686], [4.593, 2.998, 17.441], [1.793, 0.293, 22.881], [3.542, 9.68, 23.17], [5.292, 8.268, 22.688], [8.584, 5.252, 17.04], [0.045, 5.864, 24.694], [3.542, 3.057, 24.641], [8.792, 5.541, 22.884], [0.042, 8.304, 24.643], [5.291, 3.017, 22.685], [7.038, 3.056, 24.64], [7.042, 8.306, 24.646], [3.544, 0.617, 24.695], [7.12, 3.936, 16.831], [5.596, 2.996, 19.835], [7.048, 10.439, 21.092], [3.543, 4.429, 23.17], [0.042, 9.678, 23.172], [2.966, 0.219, 16.916], [3.745, 4.611, 21.024], [0.043, 3.055, 24.639], [7.041, 0.616, 24.699], [1.793, 3.018, 22.685], [8.293, 2.238, 19.354], [1.553, 3.029, 19.4], [3.543, 5.866, 24.697], [1.897, 6.956, 14.272], [8.792, 8.268, 22.688], [5.294, 0.292, 22.88], [6.521, 2.402, 18.057], [6.978, 4.946, 21.15], [5.291, 5.543, 22.881], [8.661, 5.212, 19.013], [7.042, 9.679, 23.174], [1.006, 0.615, 18.477], [1.794, 7.013, 24.268], [5.358, 1.252, 20.795], [9.94, 3.673, 17.465], [1.087, 4.106, 16.402], [8.791, 0.292, 22.885], [2.35, 4.869, 17.717], [5.293, 1.764, 24.268], [5.727, 0.601, 18.97], [8.792, 1.764, 24.27], [5.292, 7.014, 24.27], [7.041, 5.867, 24.694], [3.45, 1.773, 20.47], [3.227, 6.742, 17.876], [0.086, 10.072, 20.959], [0.043, 0.616, 24.695], [1.794, 1.765, 24.268], [9.933, 7.486, 20.02], [10.31, 2.027, 20.891], [0.28, 8.914, 19.136], [7.041, 4.43, 23.17], [4.659, 5.536, 18.827], [0.043, 4.429, 23.169], [3.57, 7.374, 20.519], [6.782, 0.987, 16.694], [3.896, 5.526, 13.548], [8.623, 6.221, 20.776], [1.795, 5.543, 22.878], [9.99, 3.529, 19.535], [3.538, 8.307, 24.64], [8.792, 3.018, 22.686], [3.618, 3.621, 19.238], [5.102, 4.634, 15.563], [4.064, 6.58, 16.233], [6.388, 8.603, 16.153], [1.415, 2.091, 16.405], [10.275, 5.64, 15.948], [8.422, 7.479, 17.127], [1.512, 0.658, 16.971], [2.189, 9.427, 19.886], [6.841, 7.299, 20.17], [2.41, 5.655, 13.668], [5.007, 0.298, 15.795], [7.249, 6.598, 11.68], [1.897, 4.452, 14.536], [8.983, 9.924, 18.941], [0.592, 10.188, 16.238], [4.235, 8.623, 18.58], [7.554, 7.684, 15.787], [5.083, 2.301, 14.462], [0.273, 7.957, 15.518], [6.832, 9.052, 18.646], [1.378, 7.769, 17.767], [4.285, 9.785, 20.926], [3.59, 8.805, 19.984], [8.5, 8.214, 14.735]]}, "structure_after_r2SCAN": {"cell_angstrom": [10.5, 10.5, 30.0], "elements": "Si O O O O O O O O O Si Si O Si O O O O O Si O O Si Si Si O O Si O O O O O Si Si Si Si O O O Si O Si O O Si O Si O O O O O O O Si Si O O Si O Si Si O O Si O O O O O Si Hf Hf O Hf Hf O O O Hf O Hf O O O O O O O O O O O Hf Hf O O O O O O O O O O O Hf O O O Hf O Hf Hf O Hf O O Hf O Hf Hf O O Hf O O Hf O O Hf Hf O Hf O O O Hf O Hf O O Hf Nd O O O O O P O O P Nd O O O O O P O Nd Nd O O P O", "tags": "010010000000111110100001100110100011110101010110101010110010011000011110111212122212222222211122112221121221121212111212122211122111212111121221111111111111111111111111", "positions_angstrom": [[1.001, 0.464, 6.299], [0.872, 9.346, 10.01], [0.733, 9.462, 5.672], [10.414, 1.648, 5.957], [2.768, 9.039, 11.922], [9.079, 9.995, 8.636], [3.467, 5.588, 7.511], [7.79, 6.24, 5.311], [2.524, 7.428, 5.686], [0.857, 7.606, 7.623], [3.625, 1.691, 6.762], [9.263, 5.832, 5.893], [9.539, 2.185, 12.231], [4.283, 9.589, 11.777], [6.7, 1.676, 12.422], [7.626, 4.025, 12.232], [4.227, 3.073, 12.098], [1.061, 4.887, 7.86], [0.671, 0.102, 12.303], [0.24, 6.236, 8.253], [2.949, 3.075, 7.249], [9.174, 3.035, 7.99], [0.988, 7.881, 6.021], [8.112, 5.288, 11.351], [3.31, 2.839, 10.771], [4.939, 6.402, 5.362], [7.831, 2.153, 5.932], [0.392, 1.532, 11.545], [0.352, 6.426, 9.845], [4.55, 7.909, 7.443], [4.47, 1.935, 10.025], [6.599, 3.22, 7.99], [0.977, 0.293, 7.904], [2.572, 4.368, 8.123], [7.961, 2.491, 11.808], [0.051, 10.434, 9.14], [0.416, 6.397, 11.458], [7.435, 8.981, 10.482], [10.41, 6.859, 5.301], [5.383, 8.446, 12.122], [3.802, 6.824, 6.478], [7.837, 2.325, 10.193], [9.294, 2.764, 6.367], [8.063, 4.821, 9.768], [5.089, 1.95, 6.095], [6.419, 7.817, 11.041], [2.906, 4.012, 9.692], [7.906, 3.385, 8.967], [1.856, 2.269, 11.353], [3.947, 0.714, 7.996], [4.463, 0.406, 12.727], [9.305, 6.053, 7.517], [10.399, 1.252, 10.038], [6.349, 5.993, 7.472], [1.738, 5.637, 12.041], [5.13, 1.935, 12.879], [7.565, 9.588, 8.966], [6.233, 4.165, 5.536], [0.375, 7.919, 12.076], [6.339, 5.727, 5.866], [6.504, 0.295, 8.741], [4.947, 0.604, 9.23], [1.202, 9.237, 11.588], [2.498, 0.951, 5.851], [7.126, 8.416, 7.947], [6.422, 2.822, 6.403], [9.533, 4.225, 5.641], [9.605, 5.595, 11.895], [5.634, 7.201, 9.755], [6.93, 6.3, 15.298], [4.528, 9.895, 10.207], [5.906, 7.376, 8.178], [1.349, 1.214, 20.046], [8.652, 0.682, 20.207], [10.002, 4.87, 20.64], [8.572, 6.997, 23.854], [5.107, 6.016, 20.292], [1.569, 8.252, 22.27], [4.443, 2.9, 17.08], [1.572, 0.277, 22.464], [3.321, 9.664, 22.754], [5.071, 8.252, 22.272], [8.423, 5.324, 16.688], [-0.176, 5.848, 24.278], [3.321, 3.041, 24.225], [8.572, 5.525, 22.468], [-0.179, 8.287, 24.226], [5.07, 3.001, 22.268], [6.817, 3.04, 24.224], [6.821, 8.29, 24.229], [3.323, 0.601, 24.278], [6.945, 4.013, 16.517], [5.415, 2.986, 19.496], [6.823, 10.447, 20.648], [3.322, 4.412, 22.753], [-0.179, 9.662, 22.756], [2.557, 0.213, 16.466], [3.528, 4.644, 20.617], [-0.178, 3.039, 24.223], [6.82, 0.6, 24.283], [1.572, 3.002, 22.268], [8.117, 2.293, 19.051], [1.368, 3.052, 19.0], [3.322, 5.85, 24.281], [1.849, 6.971, 14.14], [8.57, 8.252, 22.272], [5.073, 0.276, 22.464], [6.468, 2.48, 17.756], [6.771, 4.987, 20.738], [5.07, 5.526, 22.465], [8.472, 5.27, 18.648], [6.821, 9.662, 22.758], [0.684, 0.695, 18.094], [1.573, 6.997, 23.852], [5.123, 1.231, 20.386], [9.744, 3.741, 17.136], [0.89, 4.095, 16.05], [8.57, 0.276, 22.469], [2.196, 4.858, 17.321], [5.072, 1.747, 23.852], [5.385, 0.617, 18.516], [8.571, 1.748, 23.853], [5.071, 6.997, 23.854], [6.82, 5.851, 24.278], [3.235, 1.788, 20.1], [3.01, 6.757, 17.56], [-0.118, 10.079, 20.559], [-0.178, 0.6, 24.279], [1.572, 1.749, 23.852], [9.728, 7.535, 19.622], [10.136, 2.056, 20.53], [0.035, 8.958, 18.692], [6.82, 4.413, 22.753], [4.503, 5.484, 18.429], [-0.178, 4.413, 22.753], [3.308, 7.393, 19.924], [6.802, 1.021, 16.534], [3.898, 5.599, 13.378], [8.416, 6.287, 20.388], [1.574, 5.527, 22.462], [9.819, 3.569, 19.188], [3.317, 8.291, 24.224], [8.57, 3.002, 22.27], [3.44, 3.614, 18.868], [4.949, 4.706, 15.425], [3.956, 6.666, 15.989], [6.282, 8.734, 15.883], [1.0, 2.059, 15.934], [10.104, 5.628, 15.541], [8.344, 7.567, 16.772], [1.113, 0.657, 16.57], [1.972, 9.498, 19.397], [6.628, 7.344, 19.738], [2.414, 5.71, 13.512], [4.767, 0.542, 15.886], [7.232, 6.587, 11.674], [1.906, 4.459, 14.298], [8.747, 9.978, 18.598], [0.151, 10.14, 15.958], [4.055, 8.744, 18.11], [7.401, 7.777, 15.476], [5.028, 2.342, 14.412], [0.068, 7.926, 15.187], [6.656, 9.156, 18.272], [1.146, 7.753, 17.358], [4.048, 9.761, 20.515], [3.367, 8.867, 19.49], [8.329, 8.227, 14.373]]}, "notes_on_the_results": {"known_limit": "Where our DFT code holds a lanthanide's 4f shell in the core, it uses pslibrary's PAW files with an added f projector. That projector was set by agreement with VASP, so a repeat in VASP isn't wholly independent. "}, "run_times": ["melt and quench of 2 cells with the learned potential PET-MAD, 64 runs (168 atoms): 2,090 to 5,038 s each on 4 vCPUs (AMD EPYC, Intel Xeon).", "r²SCAN relaxation in our DFT code, 128 runs (168 atoms): 156 to 801 s each on 16 vCPUs (AMD EPYC, Intel Xeon).", "HSE06 single point in our DFT code, 4 runs (168 atoms): 459 to 855 s each on 16 vCPUs (AMD EPYC, Intel Xeon)."]}